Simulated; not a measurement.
{"formula": "C16H12Cl2O3", "space_group": "Cc", "property": "relaxed structure and formation energy", "method": {"name": "r²SCAN+rVV10", "program": "dft", "known_error": "On molecular and organic crystals with hydrogen in our tests, none with a Hubbard U, it put 14 formation energies 0.1 eV per atom below their measured enthalpies, and made volumes 5% too small, on average. Its competing phases and elements may have used any of our builds. Put on one zero, their energies agreed within 0.13 meV per atom in nine of ten, but about one magnetic run in fifty ended in another state."}, "notes": ["The hull is built from a list of measured and predicted phases of these elements, in the same method. Most of those were relaxed by a learned potential and then loosely by DFT, which in a few left the potential's cell as it was.", "The formation energy leaves out zero-point energy, which matters with so much hydrogen.", "The cohesive energy is relative to free atoms, and not to free molecules.", "An organic compound can lie far above the hull and still keep, since its bonds change only over high barriers.", "The groups are judged by their atoms' distances, and leave out bonds to metals.", "A label such as C1 counts that element's sites, in the structure's order.", "The formation energy is relative to graphite, H₂ molecules, O₂ molecules and Cl₂ molecules.", "Our list of phases has no other structure of this formula, so none was compared.", "In a crystal of molecules, the gap in r²SCAN+rVV10 was typically 35 to 45% narrower than by G₀W₀ in our tests."], "values": {"formation_energy_eV_per_atom": -0.196, "energy_above_hull_meV_per_atom": 236, "cohesive_energy_eV_per_atom": 5.12, "band_gap_eV": 2.89, "gap_is_direct": false, "least_direct_gap_eV": 2.91, "density_g_per_cm3": 1.6, "volume_Å3_per_atom": 10.18, "magnetic_order": "none", "covalent_groups_of_non_metals_per_formula_unit": {"C16H12Cl2O3": 1}, "dimensions_of_bonding": 0, "is_polar": true, "nearest_neighbours_Å": {"H–O": 0.97, "C–H": 1.08, "C–O": 1.22, "C–C": 1.39, "C–Cl": 1.73}, "neighbours": {"C1, C2, C3, C6, C7, C8, C9 and C16": "1 H at 1.08 Å and 2 C at 1.39 to 1.40 Å (C–C–C 118 to 121°)", "C4 and C5": "2 C at 1.39 Å (121° apart) and 1 Cl at 1.73 Å", "C10 and C15": "3 C at 1.40 to 1.49 Å", "C11 and C14": "1 O at 1.22 Å and 2 C at 1.48 to 1.53 Å", "C12": "2 H at 1.09 and 1.10 Å (106° apart) and 2 C at 1.51 Å (C–C–C 112°)", "C13": "1 H at 1.09 Å, 1 O at 1.43 Å and 2 C at 1.51 and 1.53 Å", "H1, H2, H3, H4, H5, H6, H7, H8, H10, H11 and H12": "1 C at 1.08 to 1.10 Å", "H9": "1 O at 0.97 Å, facing 1 O at 1.96 Å (O–H···O 145°)", "O1 and O3": "1 C at 1.22 Å", "O2": "1 H at 0.97 Å and 1 C at 1.43 Å", "Cl1 and Cl2": "1 C at 1.73 Å"}, "lowest_mixture_of_other_formulas": [{"formula": "C", "share_of_atoms": 0.455}, {"formula": "(H3O)Cl", "space_group": "R3m", "share_of_atoms": 0.227, "formation_energy_eV_per_atom": -0.969, "structure_is_from": "the Materials Project"}, {"formula": "(H3O)Cl·2H2O", "space_group": "Cc", "share_of_atoms": 0.167, "formation_energy_eV_per_atom": -1.036, "structure_is_from": "the Materials Project"}, {"formula": "CH4", "space_group": "I-43m", "share_of_atoms": 0.151, "formation_energy_eV_per_atom": -0.258, "structure_is_from": "the Materials Project"}], "energy_above_that_mixture_meV_per_atom": 236}, "structure": {"cell": {"a": 34.512, "b": 7.086, "c": 5.54, "beta": 97.21}, "sites": [["C", "4a", 0, 0.1685, 0], ["C", "4a", 0.0165, 0.3298, 0.5674], ["C", "4a", 0.0386, 0.1854, 0.9575], ["C", "4a", 0.0463, 0.2661, 0.7397], ["C", "4a", 0.2058, 0.2616, 0.2145], ["C", "4a", 0.214, 0.1808, -0.0028], ["C", "4a", 0.2354, 0.3308, 0.3848], ["C", "4a", 0.2525, 0.1712, 0.952], ["C", "4a", 0.2739, 0.3179, 0.3382], ["C", "4a", 0.2828, 0.24, 0.1203], ["C", "4a", 0.3235, 0.2334, 0.0589], ["C", "4a", 0.356, 0.2933, 0.2519], ["C", "4a", 0.3957, 0.2358, 0.1885], ["C", "4a", 0.4287, 0.3007, 0.3816], ["C", "4a", 0.4693, 0.27, 0.329], ["C", "4a", 0.478, 0.1894, 0.1115], ["H", "4a", 0.0233, 0.3928, 0.4002], ["H", "4a", 0.0623, 0.137, 0.0897], ["H", "4a", 0.1904, 0.1277, 0.8673], ["H", "4a", 0.2283, 0.393, 0.5519], ["H", "4a", 0.2598, 0.1096, 0.7846], ["H", "4a", 0.2967, 0.3681, 0.4748], ["H", "4a", 0.3515, 0.235, 0.4291], ["H", "4a", 0.3549, 0.4476, 0.2709], ["H", "4a", 0.3891, 0.0198, 0.8045], ["H", "4a", 0.4005, 0.297, 0.0135], ["H", "4a", 0.4551, 0.141, -0.0259], ["H", "4a", 0.493, 0.3949, 0.6668], ["O", "4a", 0.33, 0.1859, 0.8553], ["O", "4a", 0.3982, 0.036, 0.1611], ["O", "4a", 0.4218, 0.3723, 0.5719], ["Cl", "4a", 0.0941, 0.2875, 0.6781], ["Cl", "4a", 0.1582, 0.2756, 0.2776]], "relaxed_in": "r²SCAN+rVV10", "before_relaxation": {"source": "a measured one from the Crystallography Open Database", "space_group": "Cc", "cell": {"a": 34.8, "b": 7.422, "c": 5.653, "beta": 95.92}, "sites": [["C", "4a", 0, 0.1713, 0], ["C", "4a", 0.0184, 0.3249, 0.5874], ["C", "4a", 0.0389, 0.1845, 0.9591], ["C", "4a", 0.0484, 0.2672, 0.7521], ["C", "4a", 0.2103, 0.2573, 0.2272], ["C", "4a", 0.2185, 0.1843, 0.0144], ["C", "4a", 0.2373, 0.3288, 0.3887], ["C", "4a", 0.2561, 0.172, 0.9692], ["C", "4a", 0.2764, 0.3146, 0.3438], ["C", "4a", 0.2866, 0.2379, 0.1321], ["C", "4a", 0.3272, 0.2288, 0.074], ["C", "4a", 0.3586, 0.2863, 0.2627], ["C", "4a", 0.3982, 0.2315, 0.2012], ["C", "4a", 0.4303, 0.2965, 0.3853], ["C", "4a", 0.4712, 0.2668, 0.3332], ["C", "4a", 0.4813, 0.1884, 0.1273], ["H", "4a", 0.0243, 0.3745, 0.4446], ["H", "4a", 0.0581, 0.1385, 0.0689], ["H", "4a", 0.1988, 0.1442, 0.9036], ["H", "4a", 0.2304, 0.3854, 0.5249], ["H", "4a", 0.2619, 0.1191, 0.8281], ["H", "4a", 0.2956, 0.3568, 0.4564], ["H", "4a", 0.354, 0.2322, 0.4133], ["H", "4a", 0.3578, 0.4161, 0.281], ["H", "4a", 0.4013, 0.0058, 0.8092], ["H", "4a", 0.4022, 0.286, 0.0479], ["H", "4a", 0.4622, 0.1444, 0.0152], ["H", "4a", 0.4935, 0.3796, 0.6409], ["O", "4a", 0.3337, 0.1821, 0.8776], ["O", "4a", 0.4009, 0.0413, 0.1778], ["O", "4a", 0.4228, 0.3672, 0.5695], ["Cl", "4a", 0.0953, 0.2822, 0.6898], ["Cl", "4a", 0.1617, 0.2755, 0.2808]]}}, "measured": ["Measured at an unlisted temperature: a = 34.800 Å, b = 7.422 Å, c = 5.653 Å and β = 95.92° (Liu et al., Acta Crystallographica E, 2010; COD 2226309). The relaxed volume is 7.5% smaller. In the measured cell, the relaxed fractional coordinates put every atom but H within 0.11 Å of its measured place, and every H within 0.36 Å. A measured place of H is often rough, above all where it was found with X-rays, which hardly see H and put it too near the atom that it is bonded to. One C atom's 2 nearest C in the measured crystal lie at a mean of 1.36 Å, and in the relaxed one the same atoms lie at a mean of 1.39 Å. Either the calculation or the measurement may be at fault, since published coordinates are often much less sure than the cell."], "notes_on_the_results": {"notes": ["DFT reaches this structure both by itself and after a learned potential has taken the relaxation's first steps. No distortion of lower symmetry was looked for, except any that an order of spins or orbitals brings, so the crystal may be unstable against one.", "Its volume ends 7% smaller than in the measured structure from which it began. The calculation leaves out thermal and zero-point expansion.", "The strongest bonds, judged by their lengths, form separate C₁₆H₁₂O₃Cl₂ groups, and the shortest contact between those is H–O at 1.96 Å. Between atoms other than H it is O–O at 2.82 Å.", "No moments survive from a start with parallel spins.", "The band gap is indirect, from Γ to a point near k = (0.67, 0, −0.38). The least direct gap lies at a point near k = (0.33, 0, −0.33). Here k is in the reciprocal axes of the conventional cell."]}, "run_times": {"relaxation_and_ground_state": ["The learned potential PET-MAD, first guess at the structure, which DFT may not use (66 atoms): 61 s on 4 vCPUs (AMD EPYC).", "r²SCAN+rVV10 single point, 2 runs (66 atoms, 12 k-points, spin-polarised): 15 to 25 s each on 16 vCPUs.", "r²SCAN+rVV10 relaxation, 4 runs (66 atoms): from 14 s (12 k-points, 4 steps) to 96 s (72 k-points, 2 steps) on 16 vCPUs, summing to 3.3 min.", "r²SCAN+rVV10 single point with band energies, 2 runs (66 atoms, 20 k-points): 33 s (bands at 38 k-points) and 33 s (bands at 27 k-points) on 16 vCPUs (AMD EPYC).", "Together these used 85 vCPU-minutes."]}}